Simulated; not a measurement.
{"layers_of": "(CH3)3CN", "formula": "C4H9N", "series": "Only the coverage changes.", "face": "NbSi₂(10-12)", "about": "Part of a network of reactions for the thermal atomic layer deposition of NbSi2 on itself. The slab was cut from the crystal at rev-vdW-DF2's lattice (a = 4.810, c = 6.607 Å), and is 7.6 Å thick, with its lowest 52% of atoms held and Si outermost. In rev-vdW-DF2 it had the lowest surface energy, by only 1 to 3%, of 24 endings of 6 low-index faces that aren't polar, each in its smallest cell, at chemical potentials midway between those of the film's equilibria with its two neighbouring solids. In rev-vdW-DF2's tests of this slab with Cl, CO and an adatom, a finer k-mesh than the energies' moved an energy of adsorption by up to 0.006 eV (0.5%), a wider cell (where the site was the same) by 0.01 eV (1.0%), and more held layers by 0.03 eV (2.5%), where the percentages are of those energies' mean size.", "method": "Plane-wave PAW DFT in our DFT code. rev-vdW-DF2 made the structures and vibrations, from starts that learned potentials proposed, and r²SCAN+rVV10, optB88-vdW and RPBE are single points on those structures. optB88-vdW is close kin to rev-vdW-DF2, so their agreement shows little. RPBE has no dispersion, so it binds large fragments too weakly, to the slab and to each other. A star marks what is adsorbed. Energies are electronic, with no zero-point energy unless they say so. PET-MAD ran with D3 dispersion. The slab is Nb36Si80, with its lowest 60 atoms held, in a cell of 2.05 nm² by 27.5 Å, with a dipole correction. Its k-mesh is 2×2 shifted for structures and 2×2 shifted for energies, which are extrapolated from a Gaussian smearing of 0.2 eV. Each energy had a search for lower electronic states. rev-vdW-DF2's also tested for a magnet, and the other methods have spin only where it found one. Each layer is the lowest that was found with every copy whole and touching the slab, and with no atom of the slab over about 1.8 Å from its site. It has to repeat with the cell, so an order that doesn't fit is missed. Copies may not come within bonding distance, of about 1.25 single bonds, except by metal, Si or B atoms, or as bare P. Nothing here tests a layer against breaking up, or against a compound of the film. The cell holds only a few copies, and some counts can't pack evenly in it. So where the binding jumps, and by how much, depends on the cell as well as on the ligand. ", "known_errors": ["Against 9 binding energies of H, O and small molecules on Ru, Rh and Ir, derived from measurements, the mean absolute error was 0.33 eV (29% of the mean size) in rev-vdW-DF2, 0.49 (43%) in r²SCAN+rVV10, 0.33 (29%) in optB88-vdW and 0.29 (25%) in RPBE. In rev-vdW-DF2, all of them were too strong. RPBE's error is mostly that of NH₃ and two alkanes, which it binds too weakly or not at all. In rev-vdW-DF2, 7 differences between them of over 0.2 eV (0.61 on average) were 25% off, and 100% had the right sign. So rev-vdW-DF2 missed our pass mark (0.2 eV and 25%, with differences under 50% off and 85% right in sign). Trends between faces are barely tested. No measured case had a halogen, a precursor or a large ligand, or was on Mo or a compound.", "Against the 7 densest layers seen in vacuum on Ru and Rh, the mean absolute error was 0.10 of a layer (17% of the mean size) in rev-vdW-DF2, 0.14 (23%) in r²SCAN+rVV10, 0.10 (17%) in optB88-vdW and 0.08 (14%) in RPBE. Ours end where one more molecule binds by under 30 kT, partly at assumed temperatures, and Cl's and Br's were 56% and 31% too dense in rev-vdW-DF2, though slow sticking may limit the measured ones. Against 2 measured falls of binding with coverage on Ru, the mean absolute error was 0.18 eV (41% of the mean size) in rev-vdW-DF2, 0.15 (34%) in r²SCAN+rVV10, 0.18 (40%) in optB88-vdW and 0.07 (16%) in RPBE. So rev-vdW-DF2 met our pass mark (20% in the layers, and 0.2 eV and 50% in the falls). No measured case was of a large ligand, or on Mo or a compound.", "For 42 random fragments and faces, a search twice as long from another seed differed by 0.010 eV a copy on average over 216 counts (4% of their mean change with coverage), and 0.24 at worst, where no atom of the slab had moved by over 0.8 Å. Where one had, it was 0.037 eV a copy on average over 69 counts (11% of their mean change with coverage), and 0.23 at worst.", "In 54 random cases with no spin in the narrower cells, VASP's r²SCAN+rVV10 gave the changes in a copy's mean energy with coverage within 0.011 eV of this program's on average (2.4% of their mean size), and 0.05 eV at worst."], "search": "At each count the learned potential PET-MAD began 48 to 96 relaxations, of ordered and random arrangements and of changes to the lowest. Another learned potential also ranked the lowest, with short anneals. DFT relaxed up to 5 of each count, and a lower one may exist.", "reaction": "4 CH4(g) + NH3(g) → (CH3)3CN* + 5 H2(g)", "how_to_read": "A further copy's energy is the mean for those added since the row before. Structures have z from the clean slab's highest atom, and leave out H. Distances between copies leave out H.", "clean_face_in_rev-vdW-DF2": {"sides_Å": [[14.34, 0.0], [-1.43, 14.27]], "repeats_of_its_smallest_cell": 4, "work_function_eV": 4.98, "highest_atoms_Å": "Si 9.18 9.56 -2.35; Si 5.95 6.00 -2.35; Si 2.72 2.43 -2.35; Si 12.40 13.13 -2.35; Si 12.16 8.46 -1.90; Si 8.94 4.89 -1.90; Si 5.71 1.33 -1.90; Si 1.05 12.03 -1.90; Si 13.69 5.47 -1.39; Si 10.46 1.90 -1.39; Si 5.80 12.60 -1.39; Si 2.58 9.03 -1.39; Nb 0.31 1.38 -1.57; Nb 9.99 12.09 -1.57; Nb 6.76 8.52 -1.57; Nb 3.53 4.95 -1.57; Nb 9.81 7.34 -1.20; Nb 6.58 3.77 -1.20; Nb 3.36 0.20 -1.20; Nb 13.04 10.90 -1.20; Nb 11.19 4.46 -0.74; Nb 7.96 0.89 -0.74; Nb 3.31 11.59 -0.74; Nb 0.08 8.02 -0.74; Si 1.16 3.79 -0.66; Si 12.27 0.23 -0.66; Si 7.61 10.93 -0.66; Si 4.39 7.36 -0.66; Si 10.66 9.77 -0.40; Si 7.43 6.20 -0.40; Si 4.20 2.64 -0.40; Si -0.46 13.34 -0.40; Si 12.81 2.60 -0.02; Si 8.15 13.30 -0.03; Si 4.92 9.73 -0.02; Si 1.69 6.17 -0.03; Si 12.15 6.87 0.00; Si 8.92 3.30 0.00; Si 4.26 14.00 0.00; Si 1.03 10.43 0.00"}, "layers": [{"copies": 1, "per_nm²": 0.5, "each_further_copy_eV": {"rev-vdW-DF2": 1.5, "r²SCAN+rVV10": 1.86, "optB88-vdW": 1.41, "RPBE": 3.45, "range": "2.04 eV, 99% of their mean size (0.45 eV without RPBE)", "signs": "agree"}, "in_rev-vdW-DF2": {"copies_by_their_bonds": {"N to 2 Nb and 1 Si": 1}, "bonds_to_the_slab_Å": {"N–Nb": "2.26 to 2.35", "N–Si": "1.75"}, "mean_bader_charge_e": -1.29, "work_function_eV": 4.67, "largest_move_of_a_slab_atom_Å": 0.21, "structure_Å": "C 1.79 2.05 2.15; C 1.52 0.59 1.79; C 0.15 0.19 2.35; C 2.60 -0.30 2.42; N 1.54 0.37 0.28"}}, {"copies": 2, "per_nm²": 1.0, "each_further_copy_eV": {"rev-vdW-DF2": 1.54, "r²SCAN+rVV10": 1.79, "optB88-vdW": 1.45, "RPBE": 3.43, "range": "1.98 eV, 96% of their mean size (0.34 eV without RPBE)", "signs": "agree"}, "mean_of_all_copies_eV": {"rev-vdW-DF2": 1.52, "r²SCAN+rVV10": 1.83, "optB88-vdW": 1.43, "RPBE": 3.44}, "in_rev-vdW-DF2": {"copies_by_their_bonds": {"N to 1 Nb and 2 Si": 2}, "bonds_to_the_slab_Å": {"N–Nb": "2.40", "N–Si": "1.81 to 1.85"}, "to_the_nearest_other_copy_Å": "7.55", "mean_bader_charge_e": -1.45, "work_function_eV": 4.27, "largest_move_of_a_slab_atom_Å": 0.58, "structure_Å": "C -0.19 1.58 2.45; C 0.65 2.72 1.86; C 0.27 4.04 2.54; C 2.12 2.41 2.11; N 0.36 2.86 0.36; C 6.27 8.71 2.45; C 7.11 9.85 1.86; C 6.73 11.17 2.54; C 8.58 9.54 2.11; N 6.82 9.99 0.36"}}, {"copies": 3, "per_nm²": 1.5, "each_further_copy_eV": {"rev-vdW-DF2": 1.58, "r²SCAN+rVV10": 2.03, "optB88-vdW": 1.44, "RPBE": 3.52, "range": "2.08 eV, 97% of their mean size (0.59 eV without RPBE)", "signs": "agree"}, "mean_of_all_copies_eV": {"rev-vdW-DF2": 1.54, "r²SCAN+rVV10": 1.89, "optB88-vdW": 1.43, "RPBE": 3.47}, "in_rev-vdW-DF2": {"copies_by_their_bonds": {"N to 2 Nb and 1 Si": 2, "N to 1 Nb and 2 Si": 1}, "bonds_to_the_slab_Å": {"N–Nb": "2.24 to 2.40", "N–Si": "1.75 to 1.86"}, "to_the_nearest_other_copy_Å": "4.12 to 4.78", "mean_bader_charge_e": -1.36, "work_function_eV": 4.08, "largest_move_of_a_slab_atom_Å": 0.48, "structure_Å": "C 3.46 7.58 2.54; C 3.86 6.26 1.86; C 5.33 5.98 2.12; C 3.03 5.11 2.45; N 3.57 6.40 0.36; C 11.54 12.73 2.16; C 11.18 11.29 1.79; C 9.79 10.96 2.35; C 12.21 10.34 2.43; N 11.21 11.07 0.28; C 2.99 14.82 2.73; C 2.73 13.41 2.19; C 3.70 12.42 2.85; C 1.30 13.02 2.52; N 2.98 13.37 0.69"}}, {"copies": 4, "per_nm²": 2.0, "each_further_copy_eV": {"rev-vdW-DF2": 1.67, "r²SCAN+rVV10": 1.98, "optB88-vdW": 1.54, "RPBE": 3.54, "range": "2.00 eV, 92% of their mean size (0.44 eV without RPBE)", "signs": "agree"}, "mean_of_all_copies_eV": {"rev-vdW-DF2": 1.57, "r²SCAN+rVV10": 1.91, "optB88-vdW": 1.46, "RPBE": 3.49}, "in_rev-vdW-DF2": {"copies_by_their_bonds": {"N to 2 Nb and 1 Si": 2, "N to 1 Nb and 2 Si": 2}, "bonds_to_the_slab_Å": {"N–Nb": "2.25 to 2.41", "N–Si": "1.75 to 1.85"}, "to_the_nearest_other_copy_Å": "3.86", "mean_bader_charge_e": -1.39, "work_function_eV": 3.8, "largest_move_of_a_slab_atom_Å": 0.48, "structure_Å": "C 10.82 7.72 2.71; C 10.61 6.29 2.19; C 11.62 5.34 2.86; C 9.19 5.85 2.52; N 10.85 6.24 0.69; C 3.09 5.10 2.45; C 3.87 6.28 1.87; C 3.43 7.58 2.55; C 5.36 6.04 2.14; N 3.59 6.40 0.37; C 9.54 12.23 2.45; C 10.33 13.41 1.87; C 9.89 14.72 2.55; C 11.81 13.17 2.14; N 10.04 13.54 0.37; C 2.94 14.85 2.71; C 2.73 13.42 2.19; C 3.73 12.48 2.86; C 1.31 12.99 2.52; N 2.97 13.37 0.69"}}, {"copies": 5, "per_nm²": 2.4, "each_further_copy_eV": {"rev-vdW-DF2": 1.92, "r²SCAN+rVV10": 2.25, "optB88-vdW": 1.73, "RPBE": 4.19, "range": "2.46 eV, 98% of their mean size (0.52 eV without RPBE)", "signs": "agree"}, "mean_of_all_copies_eV": {"rev-vdW-DF2": 1.64, "r²SCAN+rVV10": 1.98, "optB88-vdW": 1.51, "RPBE": 3.63}, "in_rev-vdW-DF2": {"copies_by_their_bonds": {"N to 1 Nb and 2 Si": 2, "N to 2 Nb and 1 Si": 2, "N to 1 Nb and 1 Si": 1}, "bonds_to_the_slab_Å": {"N–Nb": "2.09 to 2.43", "N–Si": "1.73 to 1.86"}, "to_the_nearest_other_copy_Å": "3.48 to 3.81", "mean_bader_charge_e": -1.36, "work_function_eV": 3.71, "largest_move_of_a_slab_atom_Å": 0.45, "structure_Å": "C 9.67 14.82 2.51; C 10.27 13.56 1.87; C 11.76 13.51 2.16; C 9.60 12.32 2.46; N 10.01 13.60 0.36; C 2.09 2.83 2.11; C 2.24 4.34 1.87; C 3.61 4.82 2.37; C 1.14 5.05 2.66; N 2.09 4.69 0.39; C 8.99 6.74 2.44; C 7.94 7.67 1.80; C 8.26 9.11 2.18; C 6.56 7.30 2.36; N 7.97 7.48 0.29; C 0.14 11.07 2.82; C -0.43 9.79 2.20; C 0.29 8.58 2.81; C -1.92 9.68 2.52; N -0.21 9.77 0.70; C 5.92 16.18 2.97; C 5.18 14.91 2.52; C 3.72 15.01 2.98; C 5.82 13.66 3.14; N 5.25 14.78 1.05"}}, {"copies": 6, "per_nm²": 2.9, "each_further_copy_eV": {"rev-vdW-DF2": 2.24, "r²SCAN+rVV10": 2.54, "optB88-vdW": 2.04, "RPBE": 4.33, "range": "2.29 eV, 82% of their mean size (0.50 eV without RPBE)", "signs": "agree"}, "mean_of_all_copies_eV": {"rev-vdW-DF2": 1.74, "r²SCAN+rVV10": 2.08, "optB88-vdW": 1.6, "RPBE": 3.74}, "in_rev-vdW-DF2": {"copies_by_their_bonds": {"N to 1 Nb and 2 Si": 3, "N to 1 Nb and 1 Si": 2, "N to 2 Nb and 1 Si": 1}, "bonds_to_the_slab_Å": {"N–Nb": "2.09 to 2.52", "N–Si": "1.71 to 1.85"}, "to_the_nearest_other_copy_Å": "3.37 to 3.62", "mean_bader_charge_e": -1.37, "work_function_eV": 3.53, "largest_move_of_a_slab_atom_Å": 0.53, "structure_Å": "C 10.29 3.44 3.39; C 9.88 4.63 2.52; C 10.83 5.80 2.81; C 8.47 5.10 2.90; N 9.93 4.23 1.09; C 6.83 8.55 2.36; C 5.48 8.02 1.89; C 4.35 8.72 2.65; C 5.35 6.52 2.16; N 5.31 8.33 0.40; C 9.80 14.58 2.55; C 10.21 13.29 1.84; C 11.67 12.97 2.07; C 9.38 12.12 2.39; N 9.96 13.50 0.35; C 6.69 1.96 2.98; C 6.42 0.53 2.53; C 4.99 0.13 2.92; C 7.39 -0.44 3.22; N 6.62 0.44 1.07; C 0.44 1.67 2.56; C 0.81 3.00 1.92; C 0.01 4.14 2.58; C 2.30 3.24 2.17; N 0.45 2.96 0.42; C -1.91 9.42 2.54; C -0.43 9.65 2.23; C 0.06 10.94 2.91; C 0.35 8.47 2.81; N -0.19 9.72 0.73"}}, {"copies": 7, "per_nm²": 3.4, "each_further_copy_eV": {"rev-vdW-DF2": 3.72, "r²SCAN+rVV10": 4.09, "optB88-vdW": 3.53, "RPBE": 6.21, "range": "2.68 eV, 61% of their mean size (0.56 eV without RPBE)", "signs": "agree"}, "mean_of_all_copies_eV": {"rev-vdW-DF2": 2.03, "r²SCAN+rVV10": 2.36, "optB88-vdW": 1.88, "RPBE": 4.09}, "in_rev-vdW-DF2": {"copies_by_their_bonds": {"N to 1 Nb and 2 Si": 4, "N to 1 Nb and 1 Si": 3}, "bonds_to_the_slab_Å": {"N–Nb": "2.10 to 2.40", "N–Si": "1.71 to 1.98"}, "to_the_nearest_other_copy_Å": "3.33 to 3.48", "mean_bader_charge_e": -1.34, "work_function_eV": 3.58, "largest_move_of_a_slab_atom_Å": 0.47, "structure_Å": "C 3.44 -0.44 2.40; C 3.85 1.01 2.15; C 4.97 1.27 3.18; C 2.68 1.97 2.38; N 4.31 1.16 0.72; C 9.72 6.86 2.40; C 10.22 8.27 2.15; C 11.34 8.48 3.18; C 9.08 9.28 2.36; N 10.71 8.36 0.72; C 7.49 4.44 3.16; C 6.65 5.12 2.08; C 6.39 6.59 2.43; C 5.28 4.45 2.05; N 7.31 4.95 0.72; C 11.79 11.60 2.09; C 13.19 12.18 2.08; C 14.05 11.42 3.09; C 13.02 13.65 2.49; N 13.79 12.05 0.70; C 11.25 3.55 3.34; C 12.52 3.64 2.48; C 13.48 2.53 2.91; C 13.21 4.98 2.69; N 12.18 3.49 1.05; C 6.67 12.90 2.94; C 7.58 14.06 2.50; C 7.08 15.38 3.08; C 9.02 13.79 2.97; N 7.55 14.17 1.04; C 2.28 6.16 3.06; C 1.67 7.42 2.45; C 0.47 7.88 3.28; C 2.74 8.53 2.47; N 1.23 7.17 1.06"}}, {"copies": 8, "per_nm²": 3.9, "each_further_copy_eV": {"rev-vdW-DF2": 2.92, "r²SCAN+rVV10": 3.13, "optB88-vdW": 2.75, "RPBE": 5.72, "range": "2.97 eV, 82% of their mean size (0.38 eV without RPBE)", "signs": "agree"}, "mean_of_all_copies_eV": {"rev-vdW-DF2": 2.14, "r²SCAN+rVV10": 2.46, "optB88-vdW": 1.99, "RPBE": 4.3}, "in_rev-vdW-DF2": {"copies_by_their_bonds": {"N to 1 Nb and 2 Si": 4, "N to 1 Nb and 1 Si": 4}, "bonds_to_the_slab_Å": {"N–Nb": "2.12 to 2.39", "N–Si": "1.71 to 1.97"}, "to_the_nearest_other_copy_Å": "3.24 to 3.28", "mean_bader_charge_e": -1.32, "work_function_eV": 3.48, "largest_move_of_a_slab_atom_Å": 0.45, "structure_Å": "C 3.35 -0.32 2.39; C 3.81 1.10 2.13; C 4.98 1.40 3.10; C 2.65 2.05 2.37; N 4.25 1.20 0.69; C 9.80 6.81 2.39; C 10.27 8.23 2.13; C 11.44 8.53 3.10; C 9.10 9.19 2.37; N 10.70 8.34 0.69; C 7.46 4.34 3.15; C 6.65 5.08 2.09; C 6.49 6.55 2.49; C 5.25 4.50 2.05; N 7.31 4.93 0.73; C 11.71 11.63 2.05; C 13.11 12.21 2.09; C 13.91 11.47 3.15; C 12.94 13.69 2.49; N 13.77 12.06 0.73; C 11.24 3.76 3.36; C 12.52 3.83 2.48; C 13.58 2.85 2.98; C 13.10 5.23 2.60; N 12.21 3.56 1.06; C 8.45 12.86 3.05; C 8.16 14.25 2.44; C 7.22 15.06 3.32; C 9.51 14.96 2.37; N 7.62 14.16 1.06; C 5.69 9.98 2.98; C 4.63 10.97 2.48; C 3.36 10.90 3.36; C 5.21 12.37 2.60; N 4.32 10.70 1.06; C 1.99 5.73 3.05; C 1.71 7.11 2.44; C 0.77 7.93 3.32; C 3.05 7.83 2.37; N 1.16 7.03 1.06"}}, {"copies": 9, "per_nm²": 4.4, "mean_of_all_copies_eV": {"rev-vdW-DF2": 2.61, "r²SCAN+rVV10": 2.95, "optB88-vdW": 2.45, "RPBE": 4.84}, "in_rev-vdW-DF2": {"copies_by_their_bonds": {"N to 1 Nb and 1 Si": 3, "N to 1 Nb and 2 Si": 3, "N to 2 Nb and 1 Si": 1, "N to 2 Si": 1, "N to 1 Si": 1}, "bonds_to_the_slab_Å": {"N–Nb": "2.11 to 2.46", "N–Si": "1.60 to 1.93"}, "to_the_nearest_other_copy_Å": "2.87 to 3.20", "mean_bader_charge_e": -1.33, "work_function_eV": 3.51, "largest_move_of_a_slab_atom_Å": 1.0, "structure_Å": "C 2.13 9.22 2.64; C 1.99 10.73 2.57; C 3.15 11.31 3.35; C 0.69 11.11 3.33; N 2.01 11.13 1.13; C 5.36 5.04 2.03; C 6.87 4.82 2.04; C 7.63 5.84 2.90; C 7.11 3.48 2.68; N 7.42 4.81 0.65; C 10.79 4.08 2.98; C 12.27 4.03 2.58; C 12.99 3.21 3.68; C 12.92 5.39 2.67; N 12.34 3.61 1.15; C 2.23 -0.30 2.44; C 1.93 0.96 1.65; C 3.08 1.94 1.85; C 0.73 1.67 2.26; N 1.71 0.55 0.22; C 6.96 10.44 2.94; C 7.00 9.43 1.80; C 8.40 8.90 1.73; C 5.98 8.38 2.22; N 6.67 9.96 0.41; C 10.84 7.53 3.33; C 11.57 8.60 2.48; C 11.21 9.95 3.09; C 13.10 8.51 2.63; N 11.28 8.49 1.00; C 4.23 14.83 3.39; C 5.46 14.51 2.53; C 5.69 13.02 2.53; C 6.72 15.13 3.18; N 5.27 14.88 1.10; C 10.10 14.91 2.32; C 10.38 13.53 1.74; C 9.46 12.55 2.45; C 11.82 13.12 1.92; N 10.05 13.59 0.27; C 3.56 6.75 4.34; C 2.30 5.96 3.86; C 1.13 6.40 4.77; C 2.53 4.47 4.13; N 2.00 6.19 2.47"}}, {"copies": 10, "per_nm²": 4.9, "mean_of_all_copies_eV": {"rev-vdW-DF2": 3.13, "r²SCAN+rVV10": 3.51, "optB88-vdW": 2.94, "RPBE": 5.4}, "in_rev-vdW-DF2": {"copies_by_their_bonds": {"N to 1 Nb and 1 Si": 4, "N to 1 Nb and 2 Si": 4, "N to 1 Si": 2}, "bonds_to_the_slab_Å": {"N–Nb": "2.08 to 2.74", "N–Si": "1.59 to 1.87"}, "to_the_nearest_other_copy_Å": "2.84 to 2.99", "mean_bader_charge_e": -1.31, "work_function_eV": 3.58, "largest_move_of_a_slab_atom_Å": 1.45, "structure_Å": "C 11.38 12.46 2.14; C 12.85 12.13 1.95; C 13.73 13.05 2.77; C 13.14 10.71 2.39; N 13.23 12.22 0.54; C 11.76 4.22 2.91; C 10.36 3.69 2.60; C 9.53 4.04 3.87; C 10.37 2.19 2.60; N 9.95 4.07 1.19; C 6.85 11.19 2.34; C 6.89 9.83 1.66; C 8.25 9.25 1.88; C 5.85 8.88 2.25; N 6.68 10.02 0.19; C 4.92 5.32 2.14; C 6.40 4.99 1.95; C 7.27 5.91 2.77; C 6.68 3.58 2.39; N 6.78 5.08 0.54; C 2.30 4.97 4.72; C 2.26 6.43 4.19; C 1.10 7.12 4.95; C 3.61 7.09 4.63; N 2.01 6.53 2.77; C 8.75 12.11 4.72; C 8.71 13.56 4.19; C 7.55 14.26 4.95; C 10.07 14.23 4.63; N 8.46 13.66 2.77; C 3.87 11.35 2.91; C 2.48 10.83 2.60; C 1.65 11.17 3.87; C 2.48 9.32 2.60; N 2.06 11.21 1.19; C 0.39 4.05 2.34; C 0.44 2.69 1.66; C 1.79 2.12 1.88; C -0.60 1.75 2.25; N 0.23 2.88 0.19; C 4.35 2.19 3.43; C 4.73 1.01 2.50; C 6.15 0.53 2.87; C 3.79 -0.12 2.86; N 4.67 1.23 0.97; C 10.24 7.01 2.86; C 11.19 8.14 2.50; C 10.80 9.32 3.43; C 12.61 7.67 2.87; N 11.13 8.36 0.97"}}], "denser_layers": "The search stopped once further copies bound over 3.5 eV more weakly than a lone one on PET-MAD. ", "unevenness": "In rev-vdW-DF2 these counts lie above patches of a thinner and a denser layer: 7 (0.40 eV a cell). Either the copies gather into islands, or the denser layer rebuilds the face, or the cell or the search missed a lower arrangement.", "whether_the_methods_agree_on_further_copies": {"margin_eV": 0.05, "on_each_member's_sign": {"agree": 8, "disagree": 0}, "on_each_pair's_order": {"agree": 24, "disagree": 0, "too_close_to_tell": 4}}, "doubts": ["Some of these results are doubtful; see the notes after them."], "notes_on_the_results": {"doubts": ["With 9, 10 in the cell, atoms of the slab move by up to 1.4 Å, which the listed structures don't show. So those energies include a lifting of atoms or a rebuilding of the face, which wasn't searched for itself. They can lie several eV a cell above the lowest, so no further copy's energy is listed between such a row and the next."]}, "run_times": ["a search for a fragment's layers with the learned potential PET-MAD (256 atoms): 6,790 s on 16 vCPUs (AMD EPYC).", "anneals by molecular dynamics, and relaxations with a learned potential, and not DFT, 10 runs (130 to 256 atoms): 90 to 178 s each on one shared H100.", "relaxations with a learned potential, and not DFT, 10 runs (130 to 256 atoms): 2 to 5 s each on one shared H100.", "rev-vdW-DF2 relaxation of a slab in our DFT code, 42 runs (116 to 256 atoms): 73 to 1,920 s each on 16 vCPUs (AMD EPYC, Intel Xeon).", "rev-vdW-DF2 single point on a slab in our DFT code, with a search for lower electronic states, 12 runs (116 to 256 atoms): 57 to 794 s each on 16 vCPUs (AMD EPYC, Intel Xeon).", "r²SCAN+rVV10 single point on a slab in our DFT code, with a search for lower electronic states, 11 runs (116 to 256 atoms): 179 to 336 s each on 16 vCPUs (AMD EPYC).", "optB88-vdW single point on a slab in our DFT code, with a search for lower electronic states, 11 runs (116 to 256 atoms): 73 to 144 s each on 16 vCPUs (AMD EPYC).", "RPBE single point on a slab in our DFT code, with a search for lower electronic states, 11 runs (116 to 256 atoms): 41 to 94 s each on 16 vCPUs (AMD EPYC)."]}